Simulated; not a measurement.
{"formula": "Ba2RhPt3As4", "space_group": "P-4m2", "property": "Bader charges", "method": {"name": "r²SCAN, with Bader's analysis of the density", "program": "our DFT code", "known_error": "In our tests on over 100 crystals, our DFT code's and VASP's mean charges of an element differed by 0.01 e in the median, and by about 0.3 e at most, in perchlorates, where our DFT code's match a calculation with all the electrons."}, "notes": ["Sites are numbered by element in the order of the structure's list, and are given only where an element's atoms differ by 0.05 e or more.", "A Bader charge is not an oxidation state: in a salt it's usually smaller, and in an alloy it also counts how the atoms share the space.", "Our own script averages the atoms' charges, and gives any maximum of the density on a bond between two like atoms of a non-metal or metalloid to those atoms.", "Electrons between the atoms, as in an electride, count as an atom's unless the density has a maximum there.", "The values leave out spin–orbit coupling."], "structure": {"cell": {"a": 4.561, "c": 10.048}, "sites": [["Ba", "2g", 0, 0.5, 0.2545], ["Rh", "1a", 0, 0, 0], ["Pt", "1b", 0.5, 0.5, 0], ["Pt", "2g", 0, 0.5, 0.6112], ["As", "1c", 0.5, 0.5, 0.5], ["As", "1d", 0, 0, 0.5], ["As", "2g", 0, 0.5, 0.8817]], "relaxed_in": "r²SCAN", "starting_structure": "a calculated one from the Alexandria database"}, "values": {"mean_charges_e": {"Ba": 1.31, "Rh": -0.26, "Pt": -0.66, "As": -0.1}, "charges_of_unlike_sites_e": {"Pt1": -0.59, "Pt2": -0.69, "As1": -0.01, "As2": -0.02, "As3": -0.18}, "mean_basin_volumes_Å3": {"Ba": 23.6, "Rh": 19.6, "Pt": 22.4, "As": 18.8}}, "ground_state": {"method": "r²SCAN", "program": "our DFT code", "energy_above_hull_meV_per_atom": 88, "magnetic_order": "none"}, "run_times": {"this_property": ["Our DFT code, r²SCAN single point with Bader charges (10 atoms, 432 k-points): 48 s on 4 vCPUs (Intel Xeon)."]}}